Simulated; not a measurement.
{"formula": "Ag2ZrSe2S", "space_group": "C2/m", "property": "effective masses", "method": {"name": "r²SCAN without spin–orbit coupling or phonons, as the bare bands' conductivity masses, averaged over each edge's carriers at 300 K", "program": "The DFT code and BoltzTraP2 26.3.1", "known_error": "In our tests against HSE06 with spin–orbit coupling, r²SCAN's mean masses were 8% off for the electrons of 12 semiconductors and 13% off for the holes of nine, which were mostly too light."}, "notes": ["A carrier's mass is the harmonic mean over directions.", "The distance to the next band is the least at one k-point, among the states within 0.1 eV of the edge.", "Coordinates of k are in the reciprocal axes of the conventional cell.", "The remaining notes are on the crystal's structure and ground state.", "r²SCAN puts Cu's and Ag's filled d levels too high, so such a compound's gap is typically 0.6 to 1.1 eV too narrow, and can close."], "values": {"electron_mass_mₑ": 1.7, "electron_masses_by_direction_mₑ": {"along b": 0.78, "at 2° from [101]": 2.8, "at 22° from the normal to the ab plane": 9.3}, "electron_density_of_states_mass_mₑ": 3.7, "effective_density_of_conduction_states_at_300_K_per_cm3": 1.8e+20, "conduction_bottom_at": "zone-boundary point k = (1, 0, 0)", "distance_to_the_next_conduction_band_eV": 0.2, "hole_mass_mₑ": 1.0, "hole_masses_by_direction_mₑ": {"along b": 0.47, "at 22° from [101]": 1.7, "at 28° from [10−1]": 7.3}, "hole_density_of_states_mass_mₑ": 2.0, "effective_density_of_valence_states_at_300_K_per_cm3": 7.3e+19, "valence_top_at": "zone-boundary point k = (1, 0, 0)", "distance_to_the_next_valence_band_eV": 0.1}, "structure": {"cell": {"a": 19.785, "b": 3.919, "c": 7.277, "beta": 89.63}, "sites": [["Ag", "4i", 0.0234, 0, 0.1815], ["Ag", "4i", 0.3015, 0, 0.5088], ["Zr", "4i", 0.3517, 0, 0.9334], ["Se", "4i", 0.2394, 0, 0.1969], ["Se", "4i", 0.4224, 0, 0.6347], ["S", "4i", 0.1034, 0, 0.879]], "relaxed_in": "r²SCAN", "starting_structure": "a calculated one from the Open Quantum Materials Database"}, "ground_state": {"method": "r²SCAN", "program": "dft", "energy_above_hull_meV_per_atom": 61, "magnetic_order": "none"}, "run_times": {"this_property": ["r²SCAN single point with band energies, 5 runs (12 atoms, 135 k-points): from 10 s (bands at 64 k-points) to 18 s (bands at 320 k-points) on 16 vCPUs (AMD EPYC), summing to 77 s.", "BoltzTraP2, band interpolation and Boltzmann transport (12 atoms, 6 bands, 571 irreducible k-points): 9 s on 4 vCPUs (Intel Xeon).", "Together these used 21 vCPU-minutes."]}}